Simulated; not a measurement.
{"formula": "Hf2Ti4Ge3C3", "space_group": "C2/c", "property": "Bader charges", "method": {"name": "r²SCAN, with Bader's analysis of the density", "program": "our DFT code", "known_error": "In our tests on over 100 crystals, our DFT code's and VASP's mean charges of an element differed by 0.01 e in the median, and by about 0.3 e at most, in perchlorates, where our DFT code's match a calculation with all the electrons."}, "notes": ["A Bader charge is not an oxidation state: in a salt it's usually smaller, and in an alloy it also counts how the atoms share the space.", "Our own script averages the atoms' charges, and gives any maximum of the density on a bond between two like atoms of a non-metal or metalloid to those atoms.", "Electrons between the atoms, as in an electride, count as an atom's unless the density has a maximum there.", "The values leave out spin–orbit coupling."], "structure": {"cell": {"a": 9.482, "b": 5.472, "c": 13.428, "beta": 103.7}, "sites": [["Hf", "8f", 0.0493, 0.0827, 0.9009], ["Ti", "8f", 0.1124, 0.4156, 0.0863], ["Ti", "8f", 0.2213, 0.4171, 0.4137], ["Ge", "4e", 0, 0.5408, 0.25], ["Ge", "8f", 0.1888, 0.1041, 0.2505], ["C", "4c", 0.25, 0.25, 0], ["C", "8f", 0.0845, 0.2534, 0.5]], "relaxed_in": "r²SCAN", "starting_structure": "a calculated one from the Open Quantum Materials Database"}, "values": {"mean_charges_e": {"Hf": 1.74, "Ti": 1.53, "Ge": -1.08, "C": -2.11}, "mean_basin_volumes_Å3": {"Hf": 13.0, "Ti": 9.3, "Ge": 21.9, "C": 13.4}}, "ground_state": {"method": "r²SCAN", "program": "our DFT code", "energy_above_hull_meV_per_atom": 19, "magnetic_order": "none"}, "run_times": {"this_property": ["Our DFT code, r²SCAN single point with Bader charges (24 atoms, 300 k-points): 58 s on 16 vCPUs (Intel Xeon)."]}}